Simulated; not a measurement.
{"formula": "Sr3Sc2O6", "space_group": "I4/mmm", "property": "point defect", "of": {"defect": "Sr on Sc's site"}, "method": {"name": "r²SCAN supercell at one k-point, searched from several starting structures in PBEsol, corrected for its size, and set against HSE06's band edges", "program": "VASP 6.6.1, with our DFT code for the band edges and the permittivity, and pydefect 0.10.1 for the correction", "known_error": "This sort of defect wasn't checked systematically, but donors' levels deeper than 0.1 eV were 0.4 eV from measured ones on average, and anion vacancies' 0.6 eV, and localised holes were up to 0.8 eV too deep; formation energies were 0.5 eV off for Schottky and Frenkel pairs, nearly all in halides, and a like calculation of neutral oxygen vacancies was 0.8 eV off."}, "notes": ["Charges from +1 to −1 were calculated, in a supercell of 99 atoms whose images lie 12.2 Å apart. There, at one mean-value k-point, away from Γ, VASP relaxed ten defect structures with PBEsol, and then, with r²SCAN, the best at each charge that the defect held. A relaxation stops, often at its first step in the second functional, once it is predicted to gain under 4 meV more in the first or 8 meV in the second, and that gain is counted. One that runs out of steps may have up to 50 meV left. The size correction (after Kumagai and Oba) uses a static permittivity of 14 to 30 by axis.", "The remaining notes are on the crystal's structure and ground state.", "The gap in r²SCAN is typically 20 to 30% too narrow, by our tests."], "caution": "Some of these results are doubtful; see the notes after them.", "structure": {"cell": {"a": 4.056, "c": 20.066}, "sites": [["Sr", "2a", 0, 0, 0], ["Sr", "4e", 0, 0, 0.1811], ["Sc", "4e", 0, 0, 0.3986], ["O", "4e", 0, 0, 0.3013], ["O", "8g", 0, 0.5, 0.0826]], "relaxed_in": "r²SCAN", "starting_structure": "a calculated one, made by putting other elements into a structure from the Materials Project or the Crystallography Open Database and relaxing it with the learned potential PET-OMat"}, "values": {"host_band_gap_eV": 4.04, "stable_charges": [1, 0, -1], "transition_levels": [{"charges": "+1/0", "above_valence_band_eV": 0.65, "below_conduction_band_eV": 3.4}, {"charges": "0/-1", "above_valence_band_eV": 0.84, "below_conduction_band_eV": 3.21, "kind": "hole localised at the defect"}], "formation_energy_with_fermi_level_at_valence_band_top_eV": {"+1": 1.88, "0": 2.53, "-1": 3.37}, "formation_energy_with_fermi_level_in_mid_gap_eV": 1.34, "growth_for_these_energies": {"favours_the_defect": "most", "chemical_potentials_from_elements_at_0_K_eV": {"Sr": -4.85, "Sc": -8.14}, "in_equilibrium_with": ["the phases into which the crystal would decompose, in its place", "O₂ gas at 1000 K and 1 bar", "solid SrO from the Materials Project", "solid SrSc₂O₄ from the Materials Project"]}, "opposite_growth": {"chemical_potentials_from_elements_at_0_K_eV": {"Sr": 0.0, "Sc": -0.86}, "in_equilibrium_with": ["the phases into which the crystal would decompose, in its place", "elemental Sr", "solid SrO from the Materials Project", "solid SrSc₂O₄ from the Materials Project"], "adds_to_formation_energy_eV": 2.43}, "unpaired_electrons": {"+1": 0, "0": 1, "-1": 0}, "capture_of_a_carrier": {"charge_before": 0, "captures": "electron", "zero_phonon_line_eV": 3.21, "relaxation_energy_eV": 1.34, "mean_phonon_energy_meV": 40, "huang_rhys_factor": 33.3, "classical_barrier_to_nonradiative_capture_eV": 0.65, "emission_peak_if_radiative_eV": 1.87, "emission_width_at_300_K_eV": 0.68}}, "ground_state": {"method": "r²SCAN", "program": "our DFT code", "energy_above_hull_meV_per_atom": 35, "magnetic_order": "none"}, "notes_on_the_results": {"notes": ["Aligned by the mean electrostatic potential, HSE06's valence-band top lies 0.74 eV below r²SCAN's, and its conduction-band bottom 0.31 eV above r²SCAN's, whose gap is 3.00 eV with the supercell's settings. Unless it is said below, a deep level stays put while those edges move, so its depth changes by that edge's shift.", "At the level (0/−1) the hole is localised on a single O (one with 4 Sr neighbours). Its energy is taken from the orbital that it empties, in the distorted cell with that orbital filled, since r²SCAN would spread it out, and moves with the valence-band top from r²SCAN to HSE06.", "At a charge of −1, it has 5 O at 2.31 to 2.40 Å, where Sc had 5 O at 1.95 to 2.06 Å, and one O atom has moved 1.2 Å off its site. At a charge of +1, it has 5 O at 2.32 to 2.55 Å, where Sc had 5 O at 1.95 to 2.06 Å, and lies 0.6 Å off the site, and one O atom has moved 1.3 Å off its site, and two O have formed a bond of 1.51 Å. At a charge of 0 the defect has the localised hole. 69% of its orbital is on one O, with 18% on another O nearby. The first O's 4 bonds to Sr, of 2.33 to 2.46 Å, lengthen by between 0.11 and 0.20 Å. The O moves 0.32 Å relative to those neighbours.", "These energies put the crystal 35 meV per atom above its competing phases of other formulas, so it is taken as level with them, which narrows the chemical potentials' range or fixes them.", "At a charge of 0 the defect can capture an electron from the conduction-band bottom, which frees 3.21 eV. The atoms then move, by 6.5 amu^½ Å in mass-weighted distance, and give 1.34 eV to phonons, so the emission peaks at 1.87 eV. Of that relaxation, 0.38 eV is the correction for the cell's size, mostly for the ions' polarisation beyond it. The motion and its forces are only those within the cell. By the forces that set off that motion, the phonons' mean energy is 40 meV, and so the Huang–Rhys factor is 33. That makes the band 0.55 eV wide at half its height in the cold, and 0.68 eV at 300 K. The two states' parabolas cross 0.65 eV up, which is the classical barrier to capture without light. Any error in HSE06's gap passes into these energies. Stiff modes rule the phonons' mean energy, so the Huang–Rhys factor is a lower bound. The electron is taken from its band's edge, though by this method it first traps itself in this crystal, by perhaps 0.25 eV, which would lower the zero-phonon line by as much. In our tests in GaN, this method's emission peaks were 0.15 to 0.9 eV too low.", "By this method a hole also traps itself in the perfect crystal, by perhaps 0.30 eV, so no more than the rest of its depth binds it to the defect.", "O₂ is taken as no richer than at 1000 K and 1 bar, and all else is at 0 K. With the Fermi level less than 0.68 eV below the conduction-band bottom its energy is below zero, so it would form until it had pushed the Fermi level back.", "The charge 0 is stable by only 0.09 eV, which is within this method's error, so it may not be stable at all. This Sr has no valence electron left to give once the defect's charge is −1, so at +1 the further holes are on the host's atoms. Only the nearest neighbours are listed, so longer bonds may be left out. HSE06 often makes so wide a gap too narrow, by a few tenths of an eV or, in the widest, by over 2 eV, so levels may lie further from one edge or both than is given, and one just inside the true gap may be missed. The edges' error also passes into the formation energies of charged states, and of those with a shallow or localised carrier."]}, "run_times": {"this_property": ["Our DFT code, r²SCAN single point (11 atoms, 64 k-points): 7 s on 4 vCPUs (AMD EPYC).", "Our DFT code, HSE06 single point with band energies (11 atoms, 49 k-points, bands at 2 k-points): 30 s on 16 vCPUs (AMD EPYC).", "Our DFT code, r²SCAN single point with band energies (11 atoms, 147 k-points, bands at 4 k-points): 10 s on 4 vCPUs (AMD EPYC).", "Our DFT code, r²SCAN DFPT Γ-point phonons, permittivity and Born charges with their ground state (11 atoms, 64 k-points, further k-points of its own for the field's response): 15 s on 16 vCPUs (AMD EPYC).", "pydefect, finite-size charge corrections, 17 runs: 2 to 3 s each on 4 vCPUs, summing to 37 s.", "Its runs, timed or not, include those on the perfect crystal, and any on an element, but not those behind its hull of competing phases."]}}